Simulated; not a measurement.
{"formula": "Ba2CoO4", "space_group": "P2_1/c", "property": "relaxed structure and formation energy", "method": {"name": "r²SCAN+U (U = 2.3 eV on Co)", "program": "dft", "known_error": "On oxides and halides with a U in our tests, it missed measured formation enthalpies by 0.03 eV per atom and volumes by 1% on average. Its competing phases and elements may have used any of our builds. Put on one zero, their energies agreed within 0.13 meV per atom in nine of ten, but about one magnetic run in fifty ended in another state."}, "notes": ["A learned potential took the relaxation's first steps, and DFT finished it. No distortion of lower symmetry was looked for, except any that an order of spins or orbitals brings, so the crystal may be unstable against one.", "The hull is built from a list of measured and predicted phases of these elements, in the same method. Most of those were relaxed by a learned potential and then loosely by DFT, which in a few left the potential's cell as it was.", "The energies of the metals with a U, and of O₂, F₂ and Cl₂, each have a shift that is fitted to measured formation enthalpies.", "A label such as Ba1 counts that element's sites, in the structure's order.", "The formation energy is relative to bcc Ba, Co's fitted energy and O₂'s fitted energy.", "Its gap is called direct or indirect in the zone of the magnetic cell, which is twice as large as the crystal's primitive cell and folds its bands.", "In our tests on oxides, the gap in r²SCAN with a U missed measured ones by 0.5 eV on average, and was about as often too wide as too narrow.", "r²SCAN+U can choose the wrong magnetic order, or give one to a crystal that really has none."], "values": {"formation_energy_eV_per_atom": -2.26, "energy_above_hull_meV_per_atom": 0, "band_gap_eV": 1.81, "gap_is_direct": true, "least_direct_gap_eV": 1.81, "density_g_per_cm3": 5.56, "volume_Å3_per_atom": 16.97, "magnetic_order": "antiferromagnetic", "kind_of_order_is_decided_in_this_method": true, "net_moment_μB_per_formula_unit": 0.0, "dimensions_of_bonding": 3, "is_polar": false, "nearest_neighbours_Å": {"Co–O": 1.77, "Ba–O": 2.6}, "neighbours": {"Ba1": "9 O (8 at 2.68 to 2.91 and 1 at 3.55 Å) and 2 Co at 3.34 and 3.51 Å", "Ba2": "9 O at 2.60 to 3.37 Å and 1 Co at 3.27 Å [1 more O at 3.64 Å]", "Co": "4 O at 1.77 to 1.81 Å [CoO₄ tetrahedron, angles 104 to 112°]", "O1": "1 Co at 1.80 Å and 4 Ba at 2.70 to 2.91 Å", "O2 and O4": "1 Co at 1.78 to 1.81 Å and 5 Ba at 2.68 to 3.37 Å", "O3": "1 Co at 1.77 Å and 4 Ba (3 at 2.60 to 2.91 and 1 at 3.55 Å)"}, "shortest_distances_of_other_pairs_Å": {"Ba–Ba": 3.86}, "lowest_mixture_of_other_formulas": [{"formula": "Ba3CoO5", "space_group": "I4/mcm", "share_of_atoms": 0.643, "formation_energy_eV_per_atom": -2.399, "structure_is_from": "the Materials Project"}, {"formula": "BaCoO3", "space_group": "P6_3/mmc", "share_of_atoms": 0.357, "formation_energy_eV_per_atom": -1.956, "structure_is_from": "the Materials Project"}], "energy_above_that_mixture_meV_per_atom": -19}, "measured": ["The measured magnetic order is antiferromagnetic, in a noncollinear pattern, at 5 K, by neutron diffraction, on a single crystal (Zhang et al., arXiv:1903.02490, 2019).", "The measured ordered moment of its Co atoms is 2.69 μB, at 5 K, by neutron diffraction, on a single crystal (Zhang et al., arXiv:1903.02490, 2019).", "The measured Néel temperature is 26 K, by neutron diffraction, on a single crystal (Zhang et al., arXiv:1903.02490, 2019).", "The measured Weiss temperature is about −109 K, along a, from the magnetic susceptibility, on a single crystal (Zhang et al., arXiv:1903.02490, 2019). In this crystal's measurements, a should be the shortest and c the longest. They haven't been renamed to suit the calculated cell, which may name its axes otherwise, as may the papers.", "A real order can be non-collinear, or repeat over a longer distance than any of the few arrangements that are calculated.", "An ordered moment that is measured by neutrons includes the orbital part, and in an antiferromagnet is lowered by zero-point fluctuations of the spins, while a calculated one is the spin within a sphere.", "Measured: volume 16.64 Å³/atom (293 K, diffraction)."], "structure": {"cell": {"a": 5.993, "b": 7.627, "c": 11.764, "beta": 117.89}, "sites": [["Ba", "4e", 0.0395, 0.0039, 0.3085], ["Ba", "4e", 0.3195, 0.1518, 0.0802], ["Co", "4e", 0.3369, 0.7233, 0.0813], ["O", "4e", 0.1382, 0.6729, 0.6379], ["O", "4e", 0.2348, 0.683, 0.4233], ["O", "4e", 0.2964, 0.0076, 0.5754], ["O", "4e", 0.3397, 0.2198, 0.821]], "relaxed_in": "r²SCAN+U (U = 2.3 eV on Co)", "before_relaxation": {"source": "a calculated one from the Materials Project", "space_group": "P2_1/c", "cell": {"a": 5.993, "b": 7.666, "c": 11.815, "beta": 118.03}, "sites": [["Ba", "4e", 0.0435, 0.0046, 0.3102], ["Ba", "4e", 0.3216, 0.1496, 0.0813], ["Co", "4e", 0.3361, 0.7244, 0.0816], ["O", "4e", 0.1383, 0.674, 0.6393], ["O", "4e", 0.2295, 0.6819, 0.4237], ["O", "4e", 0.3015, 0.006, 0.5775], ["O", "4e", 0.3411, 0.2155, 0.8221]]}}, "notes_on_the_results": {"notes": ["Through its 9 O, Ba1 shares faces with 6 Ba, edges with 4 Ba and 3 Co, and corners with 5 Ba and 3 Co. Through its 9 O, Ba2 shares faces with 6 Ba and 1 Co, edges with 2 Ba and 2 Co, and corners with 9 Ba and 2 Co. Through its 4 O, Co shares a face with 1 Ba, edges with 5 Ba, and corners with 5 Ba.", "Another structure of this formula, one from the Materials Project in space group Pnma, lies 2 meV per atom above the crystal, which counts as a tie, and has nearly the same volume.", "Occupations of the d shells' natural orbitals, out of 1 for each spin, with U = 2.3 eV on Co: Co, majority 1.00 × 2, 0.99 × 3 and minority 0.44 × 2, 0.43, 0.33, 0.31."]}, "run_times": {"relaxation_and_ground_state": ["The learned potential PET-OMat, first guess at the structure, which DFT may not use (28 atoms): 7 s on 4 vCPUs (AMD EPYC).", "r²SCAN+U single point, 3 runs (28 atoms, 24 k-points): from 16 s (light settings) to 41 s (spin-polarised) on 4 vCPUs, summing to 78 s.", "r²SCAN+U single point, 18 runs (spin-polarised): from 9 s (28 atoms, 24 k-points, light settings) to 44 s (56 atoms, 48 k-points) on 16 vCPUs, summing to 5.5 min.", "r²SCAN+U relaxation (28 atoms, 24 k-points, spin-polarised, 5 steps): 24 s on 16 vCPUs (Intel Xeon).", "r²SCAN+U single point with band energies, 2 runs (56 atoms, 48 k-points, spin-polarised): 5 s (bands at 23 k-points) and 6 s (bands at 44 k-points) on one H100 GPU.", "Together these used 1.7 vCPU-hours and 10 s of an H100."]}}